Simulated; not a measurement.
{"formula": "Ag2TeS", "space_group": "P2_1", "property": "spin–orbit splittings at the band edges", "method": {"name": "r²SCAN with spin–orbit coupling", "program": "dft", "known_error": "In our tests on 11 semiconductors with no atom heavier than tellurium, r²SCAN's split-off energies were typically 5% under the measured ones (in Carrier and Wei, arXiv:cond-mat/0403409), while its gaps are usually too narrow, and its spin splittings have had only one test against measurement (Sakano et al., arXiv:1205.3005)."}, "notes": ["The bands, and so the gap, were made self-consistent with spin–orbit coupling, with no atom moved.", "Coordinates of k are in the reciprocal axes of the conventional cell.", "The remaining notes are on the crystal's structure and ground state.", "r²SCAN puts Cu's and Ag's filled d levels too high, so such a compound's gap is typically 0.6 to 1.1 eV too narrow, and can close."], "caution": "Some of these results are doubtful; see the notes after them.", "values": {"r²SCAN_gap_without_the_coupling_eV": 0.68, "r²SCAN_gap_with_the_coupling_eV": 0.6, "valence_top_at": "near k = (0.25, 0, −0.1)", "conduction_bottom_at": "near k = (0.5, 0.47, −0.5)", "valence_spin_splitting_meV": 120, "conduction_spin_splitting_meV": 25, "conduction_spin_splitting_coefficient_α_eV_Å": 0.59}, "structure": {"cell": {"a": 4.499, "b": 9.388, "c": 4.676, "beta": 96.56}, "sites": [["Ag", "2a", 0.0813, 0, 0.0902], ["Ag", "2a", 0.1805, 0.7706, 0.6747], ["Te", "2a", 0.5065, 0.6591, 0.1364], ["S", "2a", 0.2479, 0.3706, 0.6246]], "relaxed_in": "r²SCAN", "starting_structure": "a calculated one from the Alexandria database"}, "ground_state": {"method": "r²SCAN", "program": "dft", "energy_above_hull_meV_per_atom": 69, "magnetic_order": "none"}, "notes_on_the_results": {"notes": ["r²SCAN's gap with the coupling, 0.60 eV, is well under HSE06's with spin–orbit coupling, 1.08, which can make the spin splittings many times too large.", "Without the coupling, neither edge is a threefold level that lies clear of the other bands, so no split-off energy is given.", "Spins at the valence edge: the band's two branches lie 119 meV apart, with their spins along [1 0 1]. The edge is a valley away from the k-points at which time reversal makes them meet, so it has no linear coefficient. Of such points the band comes nearest to the edge at Γ, 372 meV lower, near which its branches part by 2αk, with α of 1.82 eV Å along [0 1 0], 0.42 roughly along [1 0 −1], and next to nothing at right angles to both.", "Spins at the conduction edge: the band's two branches lie 25 meV apart. The edge lies 0.021 Å⁻¹ from the zone-boundary point k = (0.5, 0.5, −0.5), where time reversal makes them meet, and 5.6 meV lower than the band there. Near that point they part by 2αk, with a linear coefficient α of 0.59 eV Å along [0 1 0] and next to nothing across it. The spins keep mostly to one axis, along [0 1 0]. Their component along it makes up 100% of their squared length, with each direction of k weighted by its splitting squared. Rashba's pattern makes up 0% of the spins' squared length, with the same weights.", "The remaining notes are on the crystal's structure and ground state.", "Another structure of this formula, one from Alexandria in space group Cmc2_1, lies 10 meV per atom below the crystal."]}, "run_times": {"this_property": ["r²SCAN+SOC single point with band energies (8 atoms, 72 k-points, with a search for the band edges over many further k-points): 79 s on 16 vCPUs (Intel Xeon)."]}}